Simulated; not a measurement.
{"formula": "Sr2Si5N8", "space_group": "Pmn2_1", "property": "relaxed structure and ground state", "method": {"name": "r²SCANh", "program": "dft", "in_general": "The crystal is relaxed with density functional theory in a plane-wave PAW code, using r²SCANh, a hybrid of r²SCAN with a tenth of exact exchange, with spin. DFT starts from a learned potential's guess (PET-MAD or PET-OMat) where that lies near the starting structure, and from the starting structure too where the guess goes far. A few collinear magnetic orders are tried wherever a moment survives, and the relaxation keeps the starting symmetry unless such an order lowers it. All this is at 0 K, for perfectly ordered crystals, without zero-point energy, spin–orbit coupling, a Hubbard U or long-range dispersion forces. Here r²SCAN relaxes each crystal first and searches its magnetic orders. r²SCANh then relaxes it again on a coarser k-mesh, and its energy is corrected to the usual mesh by the change that r²SCAN shows between the two. That leaves an error of about 2 meV per atom in an insulator, and up to 20 in a metal. Where both functionals give a crystal no moments and a gap of over 0.15 eV, and r²SCAN shows that the coarser mesh displaces its structure, that is corrected in the same way."}, "structure": {"cell": {"a": 5.696, "b": 6.822, "c": 9.311}, "sites": [["Sr", "2a", 0, 0.1169, 0], ["Sr", "2a", 0, 0.1283, 0.3682], ["Si", "2a", 0, 0.58, 0.907], ["Si", "2a", 0, 0.5982, 0.4663], ["Si", "2a", 0, 0.9453, 0.6906], ["Si", "4b", 0.2482, 0.6672, 0.1853], ["N", "2a", 0, 0.4141, 0.5951], ["N", "2a", 0, 0.5748, 0.0964], ["N", "2a", 0, 0.8091, 0.846], ["N", "2a", 0, 0.8253, 0.53], ["N", "4b", 0.2471, 0.0874, 0.6964], ["N", "4b", 0.2494, 0.5559, 0.3573]], "relaxed_in": "r²SCANh", "starting_structure": "a calculated one from the Materials Project", "before_relaxation": {"space_group": "Pmn2_1", "cell": {"a": 5.708, "b": 6.839, "c": 9.331}, "sites": [["Sr", "2a", 0, 0.1175, 0], ["Sr", "2a", 0, 0.1288, 0.3683], ["Si", "2a", 0, 0.5801, 0.907], ["Si", "2a", 0, 0.5981, 0.4662], ["Si", "2a", 0, 0.9453, 0.6907], ["Si", "4b", 0.2483, 0.6672, 0.1852], ["N", "2a", 0, 0.4141, 0.5949], ["N", "2a", 0, 0.5747, 0.0964], ["N", "2a", 0, 0.8091, 0.8459], ["N", "2a", 0, 0.8251, 0.5301], ["N", "4b", 0.247, 0.0873, 0.6963], ["N", "4b", 0.2494, 0.5559, 0.3571]]}}, "values": {"volume_Å3_per_atom": 12.06, "density_g_per_cm3": 3.93, "formation_energy_eV_per_atom": -1.409, "band_gap_eV": 4.45, "least_direct_gap_eV": 4.48, "magnetic_order": "none"}, "notes_on_the_results": {"notes": ["Relaxed Sr₂Si₅N₈: space group Pmn2_1, 30 atoms in the primitive cell, 12.06 Å³ per atom, 3.93 g/cm³", "Neighbours: Sr1 has 10 N at 2.54 to 3.25 Å and 1 Si at 3.11 Å [1 more N at 3.81 Å]. Sr2 has 8 N (6 at 2.56 to 2.89 and 2 at 3.25 Å) and 4 Si (1 at 3.25 and 3 at 3.33 Å) [2 more N at 3.38 Å]. Si1, Si2 and Si4 have 4 N at 1.66 to 1.77 Å [SiN₄ tetrahedron, angles 105 to 115°]. Si3 has 4 N (3 at 1.71 and 1 at 1.72 Å) [SiN₄ tetrahedron, angles 106 to 119°]. N1 has 3 Si (1 at 1.74 and 2 at 1.75 Å) and 1 Sr at 2.87 Å. N2 has 3 Si at 1.76 Å and 1 Sr at 3.25 Å. N3 and N4 have 2 Si at 1.66 to 1.72 Å (140 to 143° apart) and 3 Sr (1 at 2.54 to 2.56 and 2 at 2.89 Å). N5 has 2 Si at 1.68 and 1.71 Å (125° apart) and 3 Sr (1 at 2.61, 1 at 2.71 and 1 at 3.16 Å). N6 has 3 Si (1 at 1.76 and 2 at 1.77 Å) and 2 Sr at 2.96 and 3.25 Å. The shortest Si–Si distance is 2.83 Å and Sr–Sr 3.43 Å.", "Formation energy: −1.409 eV per atom, from fcc Sr (space group Fm-3m, ferromagnetic in the lowest state that our search found in r²SCANh, unlike the real metal; the moments lower it by about 15 meV per atom), Si (space group Fd-3m) and N₂ molecules.", "Magnetism: no moments.", "r²SCAN had relaxed the crystal to 12.13 Å³ per atom.", "Band gap (r²SCANh): 4.45 eV, indirect, from a point near k = (0, 0.2, 0) to the zone-boundary point k = (0, 0.5, 0). At their nearest, the two edges' k-points lie 0.28 Å⁻¹ apart. The least direct gap is 4.48 eV, at a point near k = (0, 0.15, 0). On this structure r²SCAN's gap is 3.74 eV, and its least direct gap is 3.77 eV. Here k is in the reciprocal axes of the conventional cell."]}, "run_times": {"this_calculation": ["r²SCAN single point, 3 runs (30 atoms): from 14 s (12 k-points) to 45 s (120 k-points) on 4 vCPUs, summing to 92 s.", "r²SCAN single point (30 atoms, 120 k-points): 19 s on 16 vCPUs (AMD EPYC).", "r²SCAN relaxation (30 atoms, 36 k-points, 5 steps): 35 s on 4 vCPUs (Intel Xeon Platinum 8375C).", "r²SCANh relaxation (30 atoms, 12 k-points, 5 steps): 43 s on 16 vCPUs (Intel Xeon).", "r²SCAN single point with band energies, 2 runs (30 atoms, 36 k-points): 8 s (bands at 21 k-points) and 12 s (bands at 56 k-points) on 16 vCPUs (AMD EPYC).", "r²SCANh single point with band energies (30 atoms, 18 k-points, bands at 3 k-points): 20 s on 16 vCPUs (AMD EPYC).", "Together these used 36 vCPU-minutes."]}}